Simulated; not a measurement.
{"material": "amorphous La₇₂Al₁₅Hf₁₃ oxynitride with 41% N", "family": "amorphous high-κ oxides", "design": {"base": "La", "second": "Hf", "second_percent": 13, "third": "Al", "third_percent": 15, "fourth": null, "fourth_percent": 0, "nitrogen": 41}, "nominal_atomic_percent": {"Al": 6.53, "Hf": 5.66, "La": 31.32, "N": 23.16, "O": 33.33}, "method": "One cell of this glass, which learned potentials quenched from the melt and DFT then relaxed. One cell's values scatter about the glass's. Springs kept the hot anions from pairing. So fast a quench leaves more disorder than a real glass has, and the composition may really crystallise or unmix. VASP then calculated the cells in r²SCAN+rVV10 at one k-point, without spin. A cell counts as relaxed if no force is over 0.15 eV/Å. A learned potential proposes how the ions follow a strain or a field, and directions in which it slides are pinned. That can leave one cell's modulus a fifth too high. The moduli are Voigt's averages, an upper bound. Neighbours are counted within 1.32 times the cation's usual distance to its three nearest anions, and their means are over the cations. The mean bond length averages each kind of bond's median. The formation energy is from the elements' crystals and molecules, whose runs had their own cutoff and k-meshes, with no correction. The electrons' responses are plain r²SCAN's. The spectrum is of independent electrons on a finer mesh, with the empty bands raised by HSE06's shift. Tauc's line is fitted where α is 30,000 to 200,000 per cm, and no gap is given where it ends well below the cells' lowest transitions. The index is at 633 nm, from ε∞ in a finite field, with that spectrum's dispersion.", "check_against_measurements": {"summary": "Against measurements on dense films and bulk glasses of oxides and oxynitrides, this method's mean error, and its root-mean-square error in a change, were: density 1% low and 5% (45 cases); Young's modulus 18% low and 21% (29 cases); index 1% high and 3% (34 cases); dielectric constant κ 3% low and 37% (76 cases); Tauc gap 13% low and 23% (31 cases, and 1 with no value). Over amorphous materials of all sorts, they were 1% high and 2% for 50 bond lengths, and 1% high and 13% for 53 coordination numbers. No formation energy or thermal conductivity was compared.", "properties": {"density": {"bar": "met", "least_change_taken_as_resolved": "12%"}, "Young's modulus": {"bar": "missed, with an error in a change of 21% (23% among films), against a bar of 11% and 64% for predicting no change", "least_change_taken_as_resolved": "26%"}, "refractive index": {"bar": "missed, with an error in a change of 4.1% among films, against a bar of 3.5% and 19% for predicting no change", "least_change_taken_as_resolved": "7%"}, "dielectric constant κ": {"bar": "missed, with an error in a change of 37% (45% among films), against a bar of 15% and 90% for predicting no change", "least_change_taken_as_resolved": "57%"}, "Tauc gap": {"bar": "missed, with an error in a change of 23%, against a bar of 9% and 39% for predicting no change", "least_change_taken_as_resolved": "26%"}, "mean bond length": {"bar": "missed, with an error in a change of 2.7% among films, against a bar of 2% and 22% for predicting no change", "least_change_taken_as_resolved": "4%"}, "mean coordination number": {"bar": "missed, with an error in a change of 13% (15% among films), against a bar of 10% and 69% for predicting no change", "least_change_taken_as_resolved": "17%"}}}, "known_limit": "In the comparison with measurements, five of nine films with much La or Zr had a calculated κ of 1.6 to 1.8 times the measured one, though two of LaLuO₃ had a third too little. So a rise in κ that comes from adding either may not be real.", "atoms_in_the_cell": {"Al": 7, "Hf": 5, "La": 32, "N": 23, "O": 34}, "density_g_per_cm3": 6.353, "youngs_modulus_gpa": 94.206, "mean_coordination": 5.727, "mean_bond_length_angstrom": 2.408, "formation_energy_ev_per_atom": -2.707, "static_dielectric_constant": 26.122, "refractive_index": 2.34, "tauc_gap_ev": 3.045, "bulk_modulus_gpa": 94.727, "shear_modulus_gpa": 35.303, "electronic_dielectric_constant": 5.13, "hse06_gap_between_levels_at_gamma_ev": 2.901, "failures": [], "structure_from_the_learned_potential": {"cubic_cell_side_angstrom": 11.904, "positions_angstrom": {"Al": [[0.931, 0.289, 8.311], [9.723, 10.884, 0.018], [5.301, 6.45, 0.77], [6.362, 2.264, 9.403], [8.176, 11.648, 2.55], [2.67, 6.788, 0.698], [0.575, 7.037, 9.307]], "Hf": [[8.33, 5.773, 5.271], [7.786, 4.238, 11.686], [11.712, 8.011, 0.657], [2.056, 9.545, 7.573], [8.215, 8.919, 5.376]], "La": [[8.197, 2.59, 5.776], [4.57, 8.264, 9.756], [10.154, 2.346, 2.446], [6.568, 11.147, 11.389], [4.806, 8.308, 5.914], [9.49, 1.526, 9.247], [2.151, 7.272, 3.634], [6.393, 5.156, 8.028], [4.111, 0.334, 8.316], [8.1, 8.275, 2.34], [4.034, 3.152, 5.733], [10.7, 11.837, 6.177], [4.291, 3.813, 11.201], [5.437, 5.474, 3.663], [9.971, 5.697, 8.288], [1.765, 3.051, 9.008], [8.303, 7.686, 10.964], [7.557, 10.659, 8.138], [2.268, 6.2, 6.939], [2.058, 3.266, 2.549], [2.152, 1.009, 0.177], [6.091, 11.474, 4.622], [4.021, 9.69, 1.648], [2.49, 11.67, 4.653], [11.862, 4.757, 11.567], [10.569, 9.343, 9.168], [1.763, 10.05, 10.701], [11.483, 8.344, 5.567], [10.809, 5.913, 3.071], [11.797, 10.932, 2.365], [6.033, 2.252, 1.925], [0.046, 3.425, 5.625]], "N": [[2.078, 8.135, 9.162], [11.425, 10.002, 0.028], [3.616, 5.927, 4.993], [4.009, 6.977, 2.031], [11.495, 7.384, 7.739], [11.207, 7.228, 10.652], [1.876, 3.315, 11.398], [6.849, 2.498, 11.198], [6.167, 4.827, 1.009], [2.085, 0.601, 9.704], [1.059, 6.034, 1.259], [6.576, 9.836, 6.205], [9.652, 0.118, 1.521], [9.207, 11.315, 10.147], [9.494, 7.397, 4.517], [11.662, 1.668, 7.907], [4.223, 10.337, 11.287], [8.251, 10.221, 3.797], [7.945, 5.52, 10.116], [0.284, 10.484, 8.325], [2.175, 8.535, 5.871], [4.662, 2.966, 8.945], [6.656, 4.477, 5.739]], "O": [[10.375, 1.837, 4.875], [6.308, 0.46, 9.21], [4.582, 3.244, 3.454], [0.536, 1.526, 1.841], [3.969, 6.307, 11.375], [2.091, 2.164, 4.568], [2.024, 8.443, 0.486], [2.13, 11.697, 6.97], [7.744, 1.291, 3.533], [2.283, 11.113, 2.138], [2.087, 3.88, 6.844], [9.825, 7.224, 1.199], [6.436, 7.766, 0.54], [6.859, 9.129, 9.79], [0.508, 6.136, 4.933], [9.672, 3.818, 0.507], [4.637, 0.89, 5.941], [4.673, 6.817, 7.849], [6.442, 11.581, 1.857], [4.036, 9.836, 7.944], [11.86, 3.812, 3.301], [8.171, 6.645, 7.168], [9.731, 4.459, 6.324], [7.645, 2.921, 8.324], [8.369, 9.747, 0.488], [4.014, 2.086, 0.947], [9.515, 9.662, 6.785], [0.01, 8.436, 2.737], [8.739, 0.644, 7.21], [4.343, 10.106, 4.088], [6.826, 7.36, 4.556], [0.699, 5.223, 9.229], [8.891, 4.59, 3.682], [0.237, 10.81, 4.689]]}}, "structure_relaxed_by_dft": {"cubic_cell_side_angstrom": 11.866, "positions_angstrom": {"Al": [[0.892, 0.29, 8.273], [9.708, 10.867, 11.857], [5.3, 6.46, 0.772], [6.314, 2.27, 9.398], [8.148, 11.596, 2.533], [2.68, 6.766, 0.704], [0.574, 7.019, 9.294]], "Hf": [[8.314, 5.744, 5.273], [7.763, 4.254, 11.679], [11.692, 7.987, 0.661], [2.045, 9.545, 7.547], [8.179, 8.881, 5.354]], "La": [[8.182, 2.579, 5.726], [4.598, 8.218, 9.721], [10.137, 2.325, 2.42], [6.549, 11.083, 11.353], [4.793, 8.277, 5.9], [9.456, 1.571, 9.229], [2.155, 7.26, 3.631], [6.373, 5.129, 8.007], [4.095, 0.338, 8.308], [8.062, 8.238, 2.322], [4.018, 3.138, 5.724], [10.657, 11.787, 6.155], [4.265, 3.798, 11.187], [5.432, 5.462, 3.65], [9.943, 5.647, 8.282], [1.746, 3.033, 8.99], [8.321, 7.672, 10.924], [7.521, 10.656, 8.101], [2.247, 6.178, 6.938], [2.101, 3.315, 2.514], [2.14, 0.986, 0.207], [6.074, 11.442, 4.603], [4.067, 9.645, 1.661], [2.477, 11.643, 4.622], [11.837, 4.732, 11.557], [10.551, 9.314, 9.125], [1.797, 10.027, 10.693], [11.44, 8.307, 5.552], [10.771, 5.886, 3.04], [11.736, 10.905, 2.354], [6.033, 2.245, 1.914], [0.066, 3.418, 5.569]], "N": [[2.038, 8.156, 9.144], [11.387, 9.958, 0.02], [3.585, 5.903, 4.958], [4.012, 6.974, 2.036], [11.444, 7.328, 7.723], [11.162, 7.192, 10.626], [1.859, 3.281, 11.398], [6.768, 2.543, 11.194], [6.181, 4.859, 1.063], [2.05, 0.532, 9.674], [1.084, 6.0, 1.277], [6.549, 9.809, 6.175], [9.591, 0.128, 1.485], [9.19, 11.299, 10.084], [9.453, 7.362, 4.476], [11.613, 1.703, 7.893], [4.226, 10.305, 11.252], [8.242, 10.182, 3.778], [7.891, 5.51, 10.106], [0.203, 10.47, 8.136], [2.18, 8.506, 5.874], [4.596, 2.936, 8.936], [6.638, 4.481, 5.722]], "O": [[10.355, 1.821, 4.834], [6.286, 0.478, 9.22], [4.584, 3.24, 3.44], [0.505, 1.46, 1.826], [3.972, 6.289, 11.343], [2.093, 2.159, 4.533], [2.012, 8.405, 0.501], [2.121, 11.715, 6.947], [7.721, 1.277, 3.505], [2.277, 11.044, 2.123], [2.073, 3.856, 6.829], [9.794, 7.183, 1.187], [6.372, 7.813, 0.506], [6.845, 9.094, 9.739], [0.493, 6.091, 4.929], [9.654, 3.789, 0.474], [4.655, 0.892, 5.926], [4.636, 6.78, 7.839], [6.395, 11.496, 1.877], [4.025, 9.813, 7.939], [11.853, 3.797, 3.225], [8.164, 6.634, 7.156], [9.694, 4.435, 6.32], [7.587, 2.925, 8.316], [8.377, 9.71, 0.469], [3.994, 2.067, 0.98], [9.47, 9.624, 6.758], [11.849, 8.384, 2.73], [8.684, 0.663, 7.161], [4.316, 10.066, 4.074], [6.801, 7.343, 4.535], [0.772, 5.219, 9.226], [8.881, 4.524, 3.7], [0.255, 10.772, 4.657]]}}, "run_times": ["melt and quench on the learned potential PET-MAD-S 1.6 (with VASP's single points, to correct its pressure), 6 runs (99 to 101 atoms): 3,905 to 7,721 s each on 4 vCPUs (AMD EPYC, Intel Xeon).", "r²SCAN+rVV10 relaxation in VASP, 6 runs (99 to 101 atoms): 822 to 2,454 s each on 16 vCPUs (AMD EPYC, Intel Xeon).", "r²SCAN response to a field in VASP, 4 runs (99 to 101 atoms): 2,985 to 4,567 s each on 16 vCPUs (AMD EPYC).", "r²SCAN+rVV10 force constants in VASP, 4 runs (99 to 101 atoms): 1,117 to 1,719 s each on 16 vCPUs (AMD EPYC, Intel Xeon).", "r²SCAN+rVV10 elastic constants in VASP, 6 runs (99 to 101 atoms): 1,943 to 7,980 s each on 16 vCPUs (AMD EPYC, Intel Xeon).", "HSE06 levels in VASP, 4 runs (99 to 101 atoms): 352 to 664 s each on 16 vCPUs (AMD EPYC).", "r²SCAN optical spectrum in VASP, 4 runs (99 to 101 atoms): 1,613 to 1,920 s each on 16 vCPUs (AMD EPYC, Intel Xeon).", "r²SCAN response to a field in VASP (again, by damped steps, as the Born charges had missed their sum rule) (101 atoms): 4,726 s on 16 vCPUs (AMD EPYC)."]}